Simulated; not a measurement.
{"title": "Selective deposition: a molecule's loss from a full layer of AcOH [acetic acid] on amorphous HfO₂ with 6.7 OH per nm², by H₂ [hydrogen]", "notation": "A star marks what is bound to the surface. Where an atom or a bond is called the face's, it may be the layer's.", "scope": "Only a few sorts of loss were searched, and “the by-product” is whatever leaves the layer. No other isomer of what leaves was searched.", "series": [{"series": "Selective deposition: a molecule's loss from a layer of AcOH [acetic acid] on each surface, by H₂ [hydrogen]", "what_changes": "the surface"}, {"series": "Selective deposition: a molecule's loss from a layer of each inhibitor on amorphous HfO₂ with 6.7 OH per nm², by H₂ [hydrogen]", "what_changes": "the inhibitor"}, {"series": "Selective deposition: a molecule's loss from a layer of AcOH [acetic acid] on amorphous HfO₂ with 6.7 OH per nm², by each co-reactant", "what_changes": "the co-reactant"}], "method": {"slab": "The slab was cut from a glass that the learned potential PET-MAD-S 1.6 quenched from the melt, and that r²SCAN+rVV10 relaxed to zero stress. Its lower part is held, and carries three split water molecules. That potential placed the water, and annealed the slab, and r²SCAN+rVV10 then chose among several forms. It carries a layer of C₂H₃O₂ from AcOH, held by O–Hf bonds, in place of some of the face's OH (AcOH + OH* → C₂H₃O₂* + H₂O), with 8 in the cell, or 6.7 per nm². Learned potentials proposed that packing, and it's full by our own criterion. For each sort of loss up to three molecules were tried, from the half that the potential finds better held (or the nearest pairs, for a disulfide), and the easiest is given. A weaker one may go sooner, and the last ones later. For this record DFT relaxed all but the 49 held atoms of the slab's 145 (Hf₂₈C₁₆H₃₀O₇₁), in a periodic cell of 11.05 by 10.82 Å at 92° (1.19 nm²) that is 32.5 Å high.", "dft": "Plane-wave PAW DFT, with a cutoff of 540 eV (around which the plane waves fade out), the Γ point alone, Gaussian smearing of 0.01 eV and a dipole correction. Each gas is one molecule in a box, at the same cutoff. Structures were converged on r²SCAN+rVV10's own forces, to 0.03 eV/Å unless a doubt says otherwise, by our optimiser, in which a learned potential only chooses the next point. Each energy is then a single point with a search for lower electronic states, magnetic ones included. The values in HSE06-D3(BJ), optB88-vdW, rev-vdW-DF2 and ωB97M-V are such single points on r²SCAN+rVV10's structures, and not those methods' own minima or saddles.", "search_for_poses": "The bound state is the lowest unreacted one that the searches for reactions met, so only places near the reacting sites were tried.", "search_for_reactions": "The sorts of reaction were chosen by rule, from the molecule's groups and the face's sites. Each was searched with the potential PET-MAD (PET-MAD-S 1.6, learned from r²SCAN without spin), with D3(BJ) added, from many docked starts at a few sites of each kind, by climbing from half-made bonds and by driving them. DFT followed the likeliest paths of the likeliest sorts, going by their tops and by how firmly their products are held. A product is its own path's, where one was joined, and a lower one may lie at another site. No barrier was searched for between the gas, the bound state and a path's own start. A lower path, or another reaction altogether, may exist.", "warnings": "The optimiser's points go through the program's interface for dynamics, which can warn of a trajectory's energy whenever the search jumps to an unrelated structure. A real change of electronic state at a given structure shows against its single point, and is then listed as a doubt.", "states": "All of these are r²SCAN+rVV10's, unless a key names another method. An atom's number is its place in the cell, and a bonded neighbour is any atom within about 1.3 times the sum of the covalent radii, which at a saddle can be a mere contact. An imaginary wavenumber is from DFT's curvature along a direction that the optimiser's model gave, so its size is a lower limit. A slab's gap and edges are those of the whole thin slab at its k-points, surface states and underside included, so they aren't the material's own. Where a molecule has no bound empty level, its LUMO is a state of its box. The dipole is the whole cell's, and is positive where its positive end is on top. Positions are those of the molecule and the atoms that hold it, with the vacuum along +z."}, "known_errors": ["This method's transition states missed our check against measurements: r²SCAN+rVV10 put 18 of 19, mostly of small molecules on silicon and metals, lower against the gas than experiments do, and was off by 0.38 eV on average (76% of their mean size, or 3.7 decades in a rate at 250 °C), and rev-vdW-DF2 by 0.30 eV (59%). A second check judged r²SCAN+rVV10's mean errors by pass marks that we fixed beforehand. Its measurements are mostly of small molecules, and its desorptions mostly of weakly bound ones, near 200 K. The 55 free-energy barriers to desorption from metals were 22% off, mostly too high, which passes, but is no better than guessing one value for all (rev-vdW-DF2 was 30% off, mostly too low, and misses). Without Au and Ag r²SCAN+rVV10's error is 32%, which would miss. The 31 on bare oxides and graphite were 18% off, which passes (rev-vdW-DF2 was 29% off, and misses). The 20 prefactors of desorption were 1.5 decades off, mostly too high, which only just passes, but is no better than guessing one value for all. The 16 free-energy barriers to a first reaction on metals were 26% off, mostly too low, which misses (rev-vdW-DF2 was 26% off, mostly too low, and misses). The 14 free-energy barriers to a layer's decomposition on metals were 51% off, mostly too high, which misses, and is no better than guessing one value for all (rev-vdW-DF2 was 50% off, and misses). The worst was four times too high, in a perfect layer that left its fragments no free site, and 3 more layers gave no value. The 10 chances that a precursor reacts at a collision were 4.2 decades off, too high in 8, which misses, and is no better than guessing one value for all (rev-vdW-DF2 was 4.0 decades off, too high in 8, and misses). About half of those references are our estimates from the dose that saturates a face, whereas the calculation is for its best site. The 12 chances that H₂ or CH₄ reacts at a collision with a metal were 1.6 decades off, too high in 12, which passes (rev-vdW-DF2 was 1.0 decades off, too high in 10, and passes). The 43 full layers' densities were 27% off, which misses. On metals the outcome was right for 42 of 43 molecules that react on heating, and 18 of 27 that leave whole, which misses. Another 5 of its slowest cases hadn't ended. No rate was checked for a precursor of Mo, Ru or Hf, on a native oxide, or for any precursor on a layer.", "Outside the rates, energies are electronic ones, extrapolated to no smearing, with no zero-point, thermal or entropy terms and no spin–orbit coupling. They hold for this slab and coverage, and the slab's size wasn't varied for this case.", "The layer is one small, perfect patch, and its neighbours' rearranging adds noise to every energy. A molecule beside a gap, a step or an earlier loss may go much sooner. One that has made further bonds to the face or to its neighbours, which this layer leaves out, may go much later.", "These are calculated steps on ideal slabs, and no forecast of whether or where a film grows, even where the methods agree. A rule that we built on such steps called 22 of 50 published cases of selective deposition rightly (44%), where always saying “no selectivity” gets 25."], "doubts": ["This is one patch of 1.2 nm² of one glass, whose sites differ from each other and from other patches'.", "Some of these results are doubtful; see the notes after them."], "binding": {"value": {"quantity": "adsorption energy, which is negative where it binds. With its sign turned it's the barrier to desorption, if none lies in the way of adsorption", "eV": {"r²SCAN+rVV10": -0.09, "HSE06-D3(BJ)": -0.11, "optB88-vdW": -0.13, "rev-vdW-DF2": -0.1, "ωB97M-V": -0.11}, "agreement": "The slab's 5 methods with dispersion agree on the sign, and span 0.04 eV, about a value near zero."}, "held_by": "no bond or hydrogen bond, going by distances", "shortest_distances_Å": {"its H to the face's O": 2.71}, "states": {"the surface alone": {"bonded_neighbours_Å": {"O93": "C91 1.24, Hf72 2.44", "O134": "C133 1.27, Hf55 2.22, Hf72 2.51"}, "bader_charges_e": {"O93": -1.25, "O134": -1.29}, "gap_eV": {"r²SCAN+rVV10": 3.9, "HSE06-D3(BJ)": 5.05}, "band_edges_from_the_vacuum_eV": {"r²SCAN+rVV10": {"highest_filled": -5.43, "lowest_empty": -1.52}, "HSE06-D3(BJ)": {"highest_filled": -6.11, "lowest_empty": -1.06}}, "dipole_e_Å": 0.72}, "the free molecule": {"bonded_neighbours_Å": {"H146": "H147 0.74", "H147": "H146 0.74"}, "bader_charges_e": {"H146": 0.0, "H147": 0.0}, "homo_lumo_gap_eV": {"r²SCAN+rVV10": 10.91, "HSE06-D3(BJ)": 11.49}}, "the bound molecule": {"bonded_neighbours_Å": {"O93": "C91 1.24, Hf72 2.45", "O134": "C133 1.27, Hf55 2.23, Hf72 2.51", "H146": "H147 0.74", "H147": "H146 0.74"}, "bader_charges_e": {"O93": -1.25, "O134": -1.29, "H146": -0.04, "H147": 0.04, "sum over the atoms from the gas": 0.0}, "gap_eV": {"r²SCAN+rVV10": 3.9, "HSE06-D3(BJ)": 5.05}, "dipole_e_Å": 0.71}}, "vibrations": {"method": "r²SCAN+rVV10, harmonic, with imaginary wavenumbers written as negative", "moving_atoms": "H2", "zero_point_energy_less_the_reactants_eV": 0.05, "wavenumbers_per_cm": [4378, 253, 198, 142, 124, 82]}, "positions_Å": "Hf55 3.69 15.65 17.05; Hf72 4.56 12.17 16.30; C91 2.46 11.06 17.75; O93 3.05 12.05 18.22; C133 6.29 14.94 17.23; O134 5.31 14.21 17.56; H146 4.40 13.75 20.86; H147 4.29 13.43 20.19"}, "reactions": [{"sort": "the group's replacement by the co-reactant", "equation": "C₂H₃O₂* + H₂ → AcOH + H*", "outcome": "DFT's search first gave no path. All the structures that it had calculated, on any proposed path, were then linked to their near neighbours. The top that is given is the highest structure on the lowest such chain from the whole molecule to a product of this sort, perhaps at another site. That product is the one given on the surface. Any doubts or notes on a saddle or a path are the first search's. The by-product was then taken away and the rest relaxed by DFT, with no saddle for its leaving searched for.", "doubts": ["Its top is the highest structure on the lowest way through all that DFT's search calculated, and may be no true saddle.", "Some of these results are doubtful; see the notes after them."], "values": [{"quantity": "barrier, from the bound molecule to the approximate top", "eV": {"r²SCAN+rVV10": 2.09, "HSE06-D3(BJ)": 1.94, "optB88-vdW": 2.08, "rev-vdW-DF2": 2.01, "ωB97M-V": 2.21}, "agreement": "The slab's 5 methods with dispersion span 0.27 eV, or 13% of r²SCAN+rVV10's value."}, {"quantity": "energy of the approximate top, from the reactants apart", "eV": {"r²SCAN+rVV10": 2.0, "HSE06-D3(BJ)": 1.83, "optB88-vdW": 1.95, "rev-vdW-DF2": 1.91, "ωB97M-V": 2.1}, "agreement": "The slab's 5 methods with dispersion agree on the sign, and span 0.27 eV, or 14% of r²SCAN+rVV10's value."}, {"quantity": "reaction energy with all the products on the surface, from the reactants apart", "eV": {"r²SCAN+rVV10": 1.87, "HSE06-D3(BJ)": 1.6, "optB88-vdW": 1.78, "rev-vdW-DF2": 1.73, "ωB97M-V": 1.9}, "agreement": "The slab's 5 methods with dispersion agree on the sign, and span 0.30 eV, or 16% of r²SCAN+rVV10's value."}, {"quantity": "reaction energy with the by-product in the gas, from the reactants apart", "eV": {"r²SCAN+rVV10": 2.56, "HSE06-D3(BJ)": 2.25, "optB88-vdW": 2.53, "rev-vdW-DF2": 2.29, "ωB97M-V": 2.61}, "agreement": "The slab's 5 methods with dispersion agree on the sign, and span 0.36 eV, or 14% of r²SCAN+rVV10's value."}, {"quantity": "desorption energy of the by-product, which includes the surface's relaxation afterwards, with no barrier searched for", "eV": {"r²SCAN+rVV10": 0.69, "HSE06-D3(BJ)": 0.66, "optB88-vdW": 0.75, "rev-vdW-DF2": 0.56, "ωB97M-V": 0.71}, "agreement": "The slab's 5 methods with dispersion agree on the sign, and span 0.19 eV, or 28% of r²SCAN+rVV10's value."}], "states": [{"state": "the approximate top", "lengths_Å": {"H147–O92": 1.04, "H146–Hf64": 1.97, "H146–H147": 1.22, "C91–Hf72": 3.86, "O92–Hf64": 3.79, "O92–Hf72": 2.51, "O93–Hf72": 4.51}, "bonded_neighbours_Å": {"Hf64": "H146 1.97, O57 2.07, O68 2.13, O58 2.14, O73 2.17, O46 2.18, O79 2.20", "Hf72": "O66 1.92, O58 2.01, O51 2.06, O106 2.17, O114 2.44, O92 2.51, O134 2.57", "C91": "O93 1.20, O92 1.36, C90 1.50", "O92": "H147 1.04, C91 1.36, Hf72 2.51", "O93": "C91 1.20", "H146": "Hf64 1.97", "H147": "O92 1.04"}, "bader_charges_e": {"Hf64": 2.66, "Hf72": 2.7, "C91": 1.63, "O92": -1.23, "O93": -1.23, "H146": -0.57, "H147": 0.55}, "gap_eV": {"r²SCAN+rVV10": 3.97, "HSE06-D3(BJ)": 5.11}, "dipole_e_Å": 0.42}, {"state": "the products together on the surface", "bonded_neighbours_Å": {"Hf64": "O57 2.06, O58 2.12, O68 2.16, O73 2.17, O79 2.17, O46 2.20, H146 2.16", "Hf72": "O66 1.95, O58 1.99, O51 2.03, O106 2.13, O114 2.46, O134 2.64, H146 2.13", "C91": "O93 1.21, O92 1.36, C90 1.49", "O92": "H147 0.99, C91 1.36", "O93": "C91 1.21", "H146": "Hf72 2.13, Hf64 2.16", "H147": "O92 0.99"}, "bader_charges_e": {"Hf64": 2.68, "Hf72": 2.66, "C91": 1.62, "O92": -1.18, "O93": -1.24, "H146": -0.62, "H147": 0.58}, "gap_eV": {"r²SCAN+rVV10": 3.99, "HSE06-D3(BJ)": 5.14}, "dipole_e_Å": 0.15}, {"state": "the product without its by-product", "bonded_neighbours_Å": {"Hf64": "O57 2.07, O58 2.12, O73 2.16, O68 2.16, O79 2.18, O46 2.21, H146 2.13", "Hf72": "O66 1.96, O58 1.98, O51 2.03, O106 2.15, O114 2.47, O134 2.66, H146 2.09", "H146": "Hf72 2.09, Hf64 2.13"}, "bader_charges_e": {"Hf64": 2.68, "Hf72": 2.65, "H146": -0.62}, "gap_eV": {"r²SCAN+rVV10": 3.93, "HSE06-D3(BJ)": 5.07}, "dipole_e_Å": 0.69}], "positions_Å": {"the approximate top": "O46 2.82 10.17 12.54; O51 3.33 13.78 16.00; O57 0.39 9.86 13.69; O58 3.96 11.32 14.55; Hf64 2.22 10.06 14.63; O66 6.19 12.66 15.30; O68 3.03 8.13 14.21; Hf70 7.43 6.65 15.38; Hf71 7.59 10.89 15.25; Hf72 4.59 12.16 16.25; O73 1.19 11.92 15.07; O79 1.04 8.63 15.81; C90 0.84 10.63 18.75; C91 1.98 11.56 19.03; O92 2.87 11.66 18.01; O93 2.12 12.23 20.02; O106 5.68 11.74 18.08; C111 4.95 8.77 18.03; C112 5.44 8.85 16.62; O113 5.63 7.78 16.00; O114 5.70 10.00 16.12; H115 4.60 9.73 18.41; H116 5.82 8.45 18.62; H117 4.20 7.99 18.12; O134 5.31 14.24 17.59; H146 3.06 10.15 16.41; H147 2.71 10.90 17.31", "the product without its by-product": "O46 2.80 10.17 12.55; O51 3.30 13.75 16.06; O57 0.40 9.87 13.71; O58 3.94 11.30 14.48; Hf64 2.21 10.09 14.68; O66 6.17 12.61 15.26; O68 3.04 8.14 14.23; Hf70 7.43 6.64 15.38; Hf71 7.56 10.88 15.26; Hf72 4.51 12.13 16.19; O73 1.17 11.94 15.03; O79 1.07 8.64 15.84; O106 5.45 11.66 18.06; C111 4.80 8.76 17.95; C112 5.38 8.80 16.57; O113 5.62 7.72 16.00; O114 5.66 9.94 16.06; H115 4.21 9.65 18.18; H116 5.66 8.72 18.62; H117 4.23 7.86 18.10; O134 5.33 14.22 17.61; H146 3.04 10.69 16.55"}, "notes_on_the_results": {"doubts": ["Its top has no imaginary vibration among the atoms that were moved, so it's very flat, or needs more of the face to move."]}}], "rates": {"about": "Rates are by transition-state theory, from each named method's energies on r²SCAN+rVV10's structures, with a value for each temperature. The spread is the range of the methods' logarithms. rev-vdW-DF2 and optB88-vdW are close kin, so their agreement shows little. Gases are ideal, with their translation, rigid rotation, symmetry number and spin. Calculated vibrations are r²SCAN+rVV10's harmonic ones, of the whole molecule and of the surface's light atoms that it engages. A small imaginary one counts as real, and any under 50 cm⁻¹ is raised to that. Every site is taken to cover 0.2 nm², to match the calculated one, to ignore its neighbours and to trap each molecule that strikes it while it's empty. Desorption follows from that by detailed balance. “At once” marks a constant over kT/h, about 10¹³ s⁻¹, where this theory fails and no spread is given. A reaction's rate is how fast an unreacted site is converted for good, if that were its only reaction. A layer's group that leaves as a molecule counts as lost only once it's in the gas. The rate includes the wait for a molecule, so it can't exceed the collisions, and methods that all reach that limit may still differ on the barrier. Tunnelling, other conformers and a weakly bound molecule's free gliding are left out, so the spread isn't the whole error. These are single steps on an ideal face, and not rates of growth. Where a top has no imaginary vibration, its softest one is taken as the reaction's.", "celsius": [150, 250, 350, 450], "gas_pressure_Pa": 10, "log10_collisions_with_a_site_per_second": [5.3, 5.2, 5.2, 5.1], "the_whole_molecule": {"vibrations": "calculated", "entropy_of_adsorption_J_per_mol_K_at_250_C_and_1_bar": -68, "desorption": {"log10_prefactor_per_second_at_250_C": 12.5, "arrhenius_activation_energy_eV_at_250_C": {"r²SCAN+rVV10": 0.0, "rev-vdW-DF2": 0.01, "optB88-vdW": 0.04, "HSE06-D3(BJ)": 0.01, "ωB97M-V": 0.02}, "log10_rate_constant_per_second": {"r²SCAN+rVV10": [12.5, 12.5, 12.5, 12.5], "rev-vdW-DF2": [12.4, 12.4, 12.4, 12.4], "optB88-vdW": [12.0, 12.1, 12.2, 12.2], "HSE06-D3(BJ)": [12.3, 12.4, 12.4, 12.4], "ωB97M-V": [12.3, 12.3, 12.3, 12.3], "spread": [0.5, 0.4, 0.3, 0.3]}}, "log10_share_of_sites_taken_if_it_did_not_react": {"r²SCAN+rVV10": [-7.2, -7.3, -7.3, -7.3], "rev-vdW-DF2": [-7.1, -7.2, -7.2, -7.3], "optB88-vdW": [-6.7, -6.9, -7.0, -7.0], "HSE06-D3(BJ)": [-7.1, -7.2, -7.2, -7.2], "ωB97M-V": [-7.0, -7.1, -7.2, -7.2], "spread": [0.5, 0.4, 0.3, 0.3]}}, "reactions": [{"equation": "C₂H₃O₂* + H₂ → AcOH + H*", "note": "An approximate top stands in for its transition state, so its rate is rough.", "vibrations": "calculated", "over_its_transition_state_from_the_bound_molecule": {"log10_prefactor_per_second_at_250_C": 10.6, "arrhenius_activation_energy_eV_at_250_C": {"r²SCAN+rVV10": 2.12, "rev-vdW-DF2": 2.04, "optB88-vdW": 2.11, "HSE06-D3(BJ)": 1.96, "ωB97M-V": 2.23}, "log10_rate_constant_per_second": {"r²SCAN+rVV10": [-14.7, -9.8, -6.6, -4.2], "rev-vdW-DF2": [-13.7, -9.1, -5.9, -3.7], "optB88-vdW": [-14.6, -9.7, -6.5, -4.2], "HSE06-D3(BJ)": [-12.8, -8.3, -5.3, -3.1], "ωB97M-V": [-16.1, -11.0, -7.5, -5.0], "spread": [3.3, 2.7, 2.2, 1.9]}}, "log10_reverse_rate_constant_per_second": {"r²SCAN+rVV10": [10.9, 11.1, 11.2, 11.3], "rev-vdW-DF2": [10.2, 10.6, 10.8, 10.9], "optB88-vdW": [10.3, 10.6, 10.8, 11.0], "HSE06-D3(BJ)": [9.6, 10.0, 10.3, 10.6], "ωB97M-V": [9.9, 10.3, 10.6, 10.8], "spread": [1.3, 1.1, 0.9, 0.7]}, "desorption_of_its_by_product": {"log10_prefactor_per_second_at_250_C": 16.8, "arrhenius_activation_energy_eV_at_250_C": {"r²SCAN+rVV10": 0.6, "rev-vdW-DF2": 0.47, "optB88-vdW": 0.65, "HSE06-D3(BJ)": 0.56, "ωB97M-V": 0.62}, "log10_rate_constant_per_second": {"r²SCAN+rVV10": [9.7, 11.1, 12.0, 12.6], "rev-vdW-DF2": [11.3, 12.3, 13.0, "at once"], "optB88-vdW": [9.1, 10.6, 11.6, 12.3], "HSE06-D3(BJ)": [10.1, 11.4, 12.3, 12.9], "ωB97M-V": [9.4, 10.9, 11.8, 12.5], "spread": [2.2, 1.7, 1.4, null]}}, "log10_chance_that_a_colliding_molecule_reacts_before_it_leaves": {"r²SCAN+rVV10": [-28.3, -22.6, -19.1, -16.7], "rev-vdW-DF2": [-26.1, -21.5, -18.3, -16.1], "optB88-vdW": [-27.8, -22.2, -18.7, -16.4], "HSE06-D3(BJ)": [-25.2, -20.7, -17.7, -15.5], "ωB97M-V": [-28.9, -23.4, -19.9, -17.4], "spread": [3.7, 2.7, 2.2, 1.9]}, "log10_rate_per_site_per_second": {"r²SCAN+rVV10": [-23.0, -17.4, -13.9, -11.6], "rev-vdW-DF2": [-20.9, -16.3, -13.2, -10.9], "optB88-vdW": [-22.6, -17.0, -13.6, -11.2], "HSE06-D3(BJ)": [-20.0, -15.5, -12.5, -10.4], "ωB97M-V": [-23.7, -18.2, -14.7, -12.2], "spread": [3.7, 2.7, 2.2, 1.8]}}]}, "notes_on_the_results": {"doubts": ["The layer is crowded, in that its weakest molecule gains 0.8 eV less than a lone one in r²SCAN+rVV10. Any one molecule's loss can relieve that, so a fast loss may only thin the layer.", "Some states of C₂H₃O₂* + H₂ → AcOH + H* were found at another of the layer's molecules than its first path, so the atoms that are listed for those may be a bystander's."]}, "run_times": ["r²SCAN+rVV10 relaxation, with the learned potential PET-MAD choosing the steps, 10 runs (139 to 147 atoms): 78 to 234 s each on 16 vCPUs (AMD EPYC, Intel Xeon).", "r²SCAN+rVV10 single point, with a search for lower electronic states, 15 runs (139 to 147 atoms): 126 to 314 s each on 16 vCPUs (AMD EPYC, Intel Xeon).", "r²SCAN+rVV10 relaxation of a molecule in the DFT code, with the learned potential PET-MAD choosing the steps, 3 runs (2 to 8 atoms): 13 to 47 s each on 8 vCPUs (AMD EPYC).", "r²SCAN+rVV10 single point of a molecule in the DFT code, with a search for lower electronic states, 3 runs (2 to 8 atoms): 18 to 36 s each on 8 vCPUs (AMD EPYC).", "search for the step's paths with the learned potential PET-MAD and D3(BJ) (147 atoms): 4,986 s on 32 vCPUs (AMD EPYC).", "r²SCAN+rVV10 search for saddles and their ends in the DFT code, with the learned potential PET-MAD choosing the steps, 2 runs (147 atoms): 2,983 to 4,052 s each on 16 vCPUs (AMD EPYC).", "anneals by molecular dynamics, and relaxations with a learned potential, and not DFT, 2 runs (139 atoms): 58 to 65 s each on one shared H100.", "rev-vdW-DF2 single point of a molecule in the DFT code, with a search for lower electronic states, 3 runs (2 to 8 atoms): 10 to 31 s each on 8 vCPUs (AMD EPYC).", "optB88-vdW single point of a molecule in the DFT code, with a search for lower electronic states, 3 runs (2 to 8 atoms): 10 to 28 s each on 8 vCPUs (AMD EPYC).", "HSE06-D3(BJ) single point of a molecule in the DFT code, with a search for lower electronic states, 3 runs (2 to 8 atoms): 9 to 31 s each on 8 vCPUs (AMD EPYC).", "ωB97M-V single point of a molecule in the DFT code, with a search for lower electronic states, 3 runs (2 to 8 atoms): 25 to 119 s each on 8 vCPUs (AMD EPYC).", "rev-vdW-DF2 single point, with a search for lower electronic states, 6 runs (139 to 147 atoms): 57 to 312 s each on 16 vCPUs (AMD EPYC, Intel Xeon).", "optB88-vdW single point, with a search for lower electronic states, 6 runs (139 to 147 atoms): 87 to 332 s each on 16 vCPUs (AMD EPYC, Intel Xeon).", "HSE06-D3(BJ) single point, with a search for lower electronic states (145 atoms): 19 s on one H200.", "ωB97M-V single point, with a search for lower electronic states, 3 runs (139 to 147 atoms): 45 to 51 s each on one H200.", "rev-vdW-DF2 single points on 4 structures in the DFT code, with a search for lower electronic states (147 atoms): 268 s on 16 vCPUs (AMD EPYC).", "optB88-vdW single points on 4 structures in the DFT code, with a search for lower electronic states (147 atoms): 337 s on 16 vCPUs (AMD EPYC).", "HSE06-D3(BJ) single points on 4 structures in the DFT code, with a search for lower electronic states (147 atoms): 91 s on one H200.", "ωB97M-V single points on 4 structures in the DFT code, with a search for lower electronic states (147 atoms): 203 s on one H200.", "search for the lowest product with the learned potential PET-MAD and D3(BJ) (147 atoms): 476 s on 32 vCPUs (AMD EPYC).", "r²SCAN+rVV10 search near a path's top in the DFT code, with the learned potential PET-MAD choosing the steps (147 atoms): 783 s on 16 vCPUs (AMD EPYC).", "HSE06-D3(BJ) single point, with a search for lower electronic states, 2 runs (139 to 147 atoms): 21 to 22 s each on one H100.", "r²SCAN+rVV10 force constants by finite differences in the DFT code, 9 runs (139 to 147 atoms): 149 to 1,892 s each on 16 vCPUs (AMD EPYC, Intel Xeon).", "r²SCAN+rVV10 force constants by finite differences in the DFT code, 2 runs (2 to 8 atoms): 25 to 282 s each on 8 vCPUs (AMD EPYC).", "HSE06-D3(BJ) single point, with a search for lower electronic states, 3 runs (139 to 147 atoms): 458 to 1,306 s each on 16 vCPUs (AMD EPYC, Intel Xeon).", "ωB97M-V single point, with a search for lower electronic states, 3 runs (139 to 147 atoms): 2,014 to 3,835 s each on 16 vCPUs (AMD EPYC, Intel Xeon)."]}